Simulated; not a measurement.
{"material": "amorphous SiO₂/largely crystalline HfO₂ with an oxide layer of 75% Pb and 25% Cs", "family": "dipole layers between amorphous silica and largely crystalline hafnia", "design": {"dopant": "Cs", "codopant": "Pb", "share": 75}, "added_cations_1e14_per_cm2": {"Cs": 1.81, "Pb": 5.44}, "method": "Learned potentials made this structure. NEP89 quenched the two films, and PET-MAD relaxed them, and then, with every mass set to 25 u, melted the middle of the stack at 5000 K, held it at 3200 K for 4.5 ps, cooled it to 1400 K in 9 ps and then to 100 K, and relaxed it. r²SCAN at 500 eV (PAW, Γ point, dipole correction) then relaxed it for up to 12 steps, towards 0.12 eV/Å. Atoms tagged 0 stayed where the potentials put them, and those tagged 2 moved as one body. The undoped stacks' and crystalline oxides' values were calculated beforehand in the DFT code, with the same PAW files. A threshold shift is the vacuum step of a blank, which is the same stack with a layer of HfO₂, less this stack's.", "check_against_measurements": "This method missed its check: for six elements, differences between mean shifts were 0.32 V off, where 0.25 was allowed and predicting no change gives 0.44. That supports a large change's direction, and not its size. The other quantities are unchecked. No measured shift was compared for Cs. No measured shift was compared for Pb.", "limits": "There is no silicon channel, gate metal or fixed charge, and the layer was put at the interface by hand. The potentials have no explicit long-range electrostatics. PET-MAD's energies favour large dipoles more than r²SCAN's do, so it probably exaggerates differences between layers. The slab's free faces can set its gap. The melt's height is fixed by an assumed volume for each oxide, which the added thickness mostly repeats.", "note": "This is one small glass. Its step scatters from glass to glass by 0.6 to 1.2 V, depending on the layer, so only the mean of many is a prediction. A state's shares are as the DFT code divides it among the atoms, and another division would give other shares.", "zero_of_the_shifts": "The blank only adds HfO₂ to HfO₂, which should shift nothing, yet its vacuum step lies 0.26 ± 0.05 V from that of the stack with no layer, for an unknown cause. So the zero of these shifts is unsure by about that much, and those from the blank were mostly more negative than the measured ones.", "threshold_shift_of_all_cells_V": {"mean": -1.32, "standard_error": 0.08, "cells": 127, "mean_from_the_stack_with_no_layer": -1.052}, "r2SCAN": {"vacuum_step_hafnia_less_silica_eV": -0.755, "slab_gap_eV": 3.654, "highest_filled_state_shares": {"O": 0.75, "Si": 0.0, "Hf": 0.04, "Pb": 0.2, "Cs": 0.01}, "lowest_empty_state_shares": {"O": 0.35, "Si": 0.0, "Hf": 0.05, "Pb": 0.56, "Cs": 0.03}, "threshold_shift_V": -0.871, "largest_force_left_eV_per_angstrom": 0.074, "dopants": {"Cs": {"effective_coordination_number": 5.16, "oxygen_bond_angstrom": 3.089, "share_of_its_oxygens_on_Si": 0.5, "share_of_its_oxygens_on_Hf": 0.6}, "Pb": {"effective_coordination_number": 3.31, "oxygen_bond_angstrom": 2.309, "share_of_its_oxygens_on_Si": 0.32, "share_of_its_oxygens_on_Hf": 0.68}}, "Si_O_Si_bridges": 45, "oxygens_on_one_Si": 6, "O_O_bonds": 0}, "structure_from_the_learned_potentials": {"cell_angstrom": [10.5, 10.5, 30.0], "elements": "O O O Si O Si Si Si O O O O O O Si O Si Si O O O O O O Si O Si O O Si Si Si O Si O O O Si Si O O O O O O O O Si O O O Si O Si O O O O O O Si O Si O Si O Si O Si O Si O O O O O O O Hf O O O O O O Hf Hf Hf O Hf O Hf O O Hf O O O O O O O O O O Hf O O Hf O O O O Hf O Hf Hf O O O O Hf O Hf O O Hf O O O Hf Hf O O Hf Hf Hf Hf O Hf Hf O O Hf Pb O O Pb Pb Pb Cs O Pb O Cs Pb O O O", "tags": "101000111111111001111000110001010101111100111011101011100000001001110000112112112122122211111222121211211222112211112222212112211111212222212221111111111111111", "positions_angstrom": [[5.976, 7.722, 11.802], [4.009, 0.845, 5.816], [1.241, 3.834, 12.032], [4.506, 9.771, 5.931], [3.148, 3.468, 6.284], [2.521, 4.906, 6.88], [3.3, 5.218, 9.831], [9.217, 2.938, 9.306], [7.242, 0.172, 11.514], [9.598, 5.22, 11.198], [0.997, 6.557, 12.418], [9.733, 0.084, 11.388], [2.827, 8.386, 11.601], [4.808, 0.012, 12.431], [8.044, 4.653, 11.221], [4.399, 2.02, 8.177], [7.486, 9.611, 6.123], [4.043, 2.327, 9.772], [5.234, 4.983, 13.882], [2.577, 1.861, 10.369], [8.452, 8.441, 12.266], [7.993, 0.663, 5.982], [10.472, 0.589, 6.366], [8.596, 8.468, 5.709], [5.649, 0.259, 11.107], [6.992, 5.713, 10.549], [9.773, 7.464, 6.264], [3.448, 8.718, 5.22], [9.188, 4.302, 8.394], [1.274, 2.384, 11.201], [3.411, 1.947, 6.879], [7.113, 7.936, 13.027], [0.634, 7.739, 5.375], [0.716, 5.279, 11.44], [2.069, 1.305, 7.537], [1.079, 1.359, 12.452], [0.762, 9.196, 12.942], [8.463, 9.644, 11.173], [1.287, 8.087, 11.814], [8.07, 3.244, 10.408], [2.666, 6.396, 6.172], [0.243, 10.16, 8.762], [8.623, 8.945, 9.732], [4.025, 3.853, 10.254], [1.722, 5.448, 10.167], [9.349, 5.873, 6.192], [5.587, 9.752, 9.865], [0.02, 0.164, 12.802], [0.47, 8.095, 10.4], [8.902, 1.745, 8.26], [5.299, 1.72, 10.562], [9.834, 4.478, 6.905], [4.254, 6.264, 10.585], [6.821, 5.021, 13.985], [0.099, 2.584, 10.086], [1.863, 9.152, 7.06], [10.144, 7.732, 7.841], [6.03, 9.548, 5.35], [9.42, 3.087, 6.1], [0.948, 4.583, 7.054], [9.185, 1.55, 6.66], [3.348, 5.159, 8.238], [5.764, 6.789, 10.415], [7.209, 9.273, 7.686], [2.166, 7.961, 5.946], [7.598, 4.259, 12.735], [10.144, 8.704, 9.151], [6.607, 9.038, 14.072], [1.078, 0.036, 7.422], [4.611, 9.432, 7.529], [5.838, 8.989, 8.484], [5.655, 7.423, 8.872], [3.108, 2.844, 15.426], [3.071, 4.148, 20.906], [1.728, 4.306, 24.727], [8.792, 6.411, 19.656], [6.24, 7.738, 20.948], [4.167, 0.796, 24.777], [6.967, 3.783, 17.309], [0.76, 5.894, 19.037], [1.764, 2.559, 22.771], [8.351, 4.19, 20.865], [1.727, 0.806, 24.724], [6.98, 7.8, 24.728], [0.615, 0.823, 21.064], [5.605, 4.3, 23.254], [0.357, 4.302, 23.252], [8.273, 6.049, 24.352], [0.552, 4.342, 21.112], [7.119, 2.547, 20.575], [5.834, 0.798, 21.165], [1.936, 5.872, 20.663], [5.612, 2.468, 19.105], [4.17, 4.298, 24.778], [5.605, 0.798, 23.255], [9.418, 0.801, 24.78], [6.382, 5.283, 18.861], [1.766, 9.55, 22.77], [6.242, 9.823, 19.001], [9.421, 4.3, 24.777], [1.003, 7.772, 21.036], [3.616, 6.189, 19.541], [9.736, 2.553, 22.962], [3.951, 0.447, 17.535], [1.039, 9.417, 18.931], [8.271, 9.548, 24.353], [9.741, 9.554, 22.964], [4.488, 2.548, 22.964], [7.272, 9.652, 20.68], [3.115, 2.93, 18.663], [7.015, 6.051, 22.768], [9.739, 6.051, 22.958], [6.198, 2.16, 16.392], [4.21, 2.321, 16.93], [9.889, 7.894, 17.193], [9.671, 4.406, 19.287], [8.27, 2.55, 24.355], [4.49, 9.547, 22.962], [7.016, 9.545, 22.771], [6.98, 4.302, 24.724], [1.729, 7.799, 24.721], [4.635, 0.517, 19.419], [1.766, 6.047, 22.765], [10.292, 7.785, 19.116], [3.066, 0.993, 20.607], [4.49, 6.048, 22.962], [0.354, 0.804, 23.254], [8.312, 0.956, 20.667], [3.733, 9.171, 19.923], [5.759, 4.293, 21.118], [1.925, 9.734, 20.656], [1.8, 2.593, 20.483], [9.421, 7.799, 24.774], [8.887, 4.847, 17.423], [0.357, 7.8, 23.249], [5.608, 7.798, 23.255], [3.021, 6.048, 24.35], [3.02, 2.55, 24.353], [4.17, 7.798, 24.778], [7.155, 5.891, 20.649], [3.021, 9.547, 24.352], [7.013, 2.549, 22.772], [6.977, 0.799, 24.724], [4.468, 4.313, 19.403], [7.202, 0.73, 14.17], [8.15, 2.851, 18.728], [8.951, 9.001, 19.952], [9.659, 0.799, 18.902], [4.874, 7.83, 18.611], [8.073, 6.85, 16.812], [1.366, 9.864, 16.114], [0.386, 2.788, 19.044], [3.572, 4.991, 15.297], [7.412, 6.563, 13.811], [10.444, 3.478, 14.96], [4.011, 8.767, 13.353], [7.398, 4.497, 15.391], [4.85, 4.342, 17.185], [9.589, 0.52, 14.056]]}, "structure_after_r2SCAN": {"cell_angstrom": [10.5, 10.5, 30.0], "elements": "O O O Si O Si Si Si O O O O O O Si O Si Si O O O O O O Si O Si O O Si Si Si O Si O O O Si Si O O O O O O O O Si O O O Si O Si O O O O O O Si O Si O Si O Si O Si O Si O O O O O O O Hf O O O O O O Hf Hf Hf O Hf O Hf O O Hf O O O O O O O O O O Hf O O Hf O O O O Hf O Hf Hf O O O O Hf O Hf O O Hf O O O Hf Hf O O Hf Hf Hf Hf O Hf Hf O O Hf Pb O O Pb Pb Pb Cs O Pb O Cs Pb O O O", "tags": "101000111111111001111000110001010101111100111011101011100000001001110000112112112122122211111222121211211222112211112222212112211111212222212221111111111111111", "positions_angstrom": [[6.021, 7.663, 11.782], [4.009, 0.845, 5.816], [1.26, 3.796, 12.003], [4.506, 9.771, 5.931], [3.148, 3.468, 6.284], [2.521, 4.906, 6.88], [3.305, 5.199, 9.831], [9.236, 2.93, 9.295], [7.252, 0.135, 11.451], [9.612, 5.181, 11.175], [1.023, 6.524, 12.385], [9.744, 0.055, 11.412], [2.881, 8.314, 11.502], [4.824, -0.036, 12.42], [8.057, 4.618, 11.172], [4.399, 2.02, 8.177], [7.486, 9.611, 6.123], [4.053, 2.304, 9.773], [5.28, 4.957, 13.848], [2.586, 1.822, 10.332], [8.471, 8.425, 12.284], [7.993, 0.663, 5.982], [10.472, 0.589, 6.366], [8.596, 8.468, 5.709], [5.657, 0.242, 11.101], [7.025, 5.68, 10.477], [9.773, 7.464, 6.264], [3.448, 8.718, 5.22], [9.188, 4.302, 8.394], [1.293, 2.35, 11.172], [3.411, 1.947, 6.879], [7.145, 7.867, 13.03], [0.634, 7.739, 5.375], [0.726, 5.242, 11.424], [2.069, 1.305, 7.537], [1.12, 1.313, 12.408], [0.84, 9.141, 12.876], [8.477, 9.617, 11.182], [1.347, 8.035, 11.752], [8.077, 3.205, 10.374], [2.666, 6.396, 6.172], [0.243, 10.16, 8.762], [8.64, 8.914, 9.741], [4.011, 3.828, 10.254], [1.725, 5.421, 10.148], [9.349, 5.873, 6.192], [5.556, 9.746, 9.852], [0.089, 0.103, 12.795], [0.505, 8.059, 10.357], [8.902, 1.745, 8.26], [5.308, 1.71, 10.57], [9.834, 4.478, 6.905], [4.286, 6.22, 10.581], [6.87, 4.938, 13.92], [0.124, 2.57, 10.052], [1.863, 9.152, 7.06], [10.144, 7.732, 7.841], [6.03, 9.548, 5.35], [9.42, 3.087, 6.1], [0.948, 4.583, 7.054], [9.185, 1.55, 6.66], [3.348, 5.159, 8.238], [5.789, 6.75, 10.391], [7.209, 9.273, 7.686], [2.166, 7.961, 5.946], [7.585, 4.183, 12.654], [10.153, 8.698, 9.152], [6.582, 8.926, 14.08], [1.078, 0.036, 7.422], [4.611, 9.432, 7.529], [5.838, 8.989, 8.484], [5.655, 7.423, 8.872], [3.28, 2.572, 15.248], [3.374, 3.687, 20.705], [2.067, 3.828, 24.479], [9.099, 5.95, 19.416], [6.548, 7.273, 20.681], [4.506, 0.319, 24.528], [7.222, 3.414, 17.141], [1.061, 5.411, 18.794], [2.102, 2.081, 22.522], [8.666, 3.721, 20.636], [2.066, 0.328, 24.475], [7.318, 7.322, 24.479], [0.937, 0.352, 20.81], [5.943, 3.822, 23.005], [0.695, 3.825, 23.003], [8.612, 5.571, 24.103], [0.86, 3.868, 20.862], [7.432, 2.074, 20.332], [6.148, 0.338, 20.896], [2.235, 5.401, 20.424], [5.914, 2.042, 18.845], [4.508, 3.821, 24.529], [5.943, 0.32, 23.006], [9.756, 0.324, 24.531], [6.669, 4.85, 18.641], [2.104, 9.073, 22.521], [6.531, 9.379, 18.729], [9.759, 3.823, 24.529], [1.311, 7.302, 20.783], [3.906, 5.739, 19.314], [10.075, 2.076, 22.713], [4.218, 0.077, 17.265], [1.341, 8.962, 18.705], [8.61, 9.071, 24.104], [10.08, 9.076, 22.715], [4.826, 2.071, 22.716], [7.559, 9.187, 20.411], [3.384, 2.493, 18.462], [7.353, 5.573, 22.52], [10.078, 5.573, 22.71], [6.423, 1.82, 16.11], [4.41, 1.963, 16.689], [10.273, 7.37, 16.951], [9.972, 3.939, 19.059], [8.608, 2.073, 24.106], [4.828, 9.07, 22.713], [7.354, 9.067, 22.522], [7.318, 3.825, 24.476], [2.068, 7.322, 24.473], [4.938, 0.096, 19.139], [2.104, 5.57, 22.517], [10.62, 7.318, 18.88], [3.384, 0.537, 20.35], [4.828, 5.571, 22.713], [0.692, 0.326, 23.006], [8.628, 0.482, 20.407], [4.045, 8.736, 19.636], [6.084, 3.823, 20.878], [2.257, 9.274, 20.418], [2.101, 2.124, 20.244], [9.76, 7.321, 24.526], [9.131, 4.415, 17.206], [0.695, 7.322, 23.001], [5.946, 7.32, 23.006], [3.359, 5.57, 24.101], [3.358, 2.072, 24.104], [4.508, 7.32, 24.53], [7.481, 5.426, 20.422], [3.36, 9.069, 24.103], [7.352, 2.071, 22.523], [7.315, 0.322, 24.476], [4.751, 3.866, 19.217], [7.278, 0.665, 14.162], [8.436, 2.409, 18.489], [9.202, 8.525, 19.609], [9.96, 0.317, 18.64], [5.186, 7.379, 18.359], [8.348, 6.482, 16.689], [1.567, 9.433, 15.916], [0.673, 2.312, 18.803], [3.702, 4.759, 15.317], [7.481, 6.472, 13.763], [10.752, 3.17, 14.974], [4.092, 8.645, 13.27], [7.474, 4.337, 15.281], [5.071, 3.946, 17.019], [9.745, 0.422, 14.108]]}, "run_times": ["melt and quench of 2 cells with the learned potential PET-MAD, 64 runs (159 atoms): 3,173 to 6,071 s each on 4 vCPUs (AMD EPYC).", "r²SCAN relaxation, 127 runs (159 atoms): 117 to 1,198 s each on 16 vCPUs (AMD EPYC, Intel Xeon).", "HSE06 single point, 4 runs (159 atoms): 474 to 796 s each on 16 vCPUs (AMD EPYC, Intel Xeon)."]}